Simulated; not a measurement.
{"formula": "LiTlPuCl5", "space_group": "C2/c", "property": "Bader charges", "method": {"name": "r²SCAN+U (U = 1 eV on Pu), with Bader's analysis of the density", "program": "our DFT code", "known_error": "In our tests on over 100 crystals, our DFT code's and VASP's mean charges of an element differed by 0.01 e in the median, and by about 0.3 e at most, in perchlorates, where our DFT code's match a calculation with all the electrons."}, "notes": ["A Bader charge is not an oxidation state: in a salt it's usually smaller, and in an alloy it also counts how the atoms share the space.", "Our own script averages the atoms' charges, and gives any maximum of the density on a bond between two like atoms of a non-metal or metalloid to those atoms.", "The values leave out spin–orbit coupling.", "The remaining notes are on the crystal's structure and ground state.", "With spin–orbit coupling a gap in r²SCAN+U is usually too narrow, so it needn't be nearer the real one than the gap without.", "r²SCAN+U can choose the wrong magnetic order, or give one to a crystal that really has none."], "caution": "The crystal's structure or ground state is in some doubt; see the notes after the results.", "structure": {"cell": {"a": 8.793, "b": 12.119, "c": 10.029, "beta": 112.39}, "sites": [["Li", "4e", 0, 0.3106, 0.25], ["Tl", "4e", 0, 0.6414, 0.25], ["Pu", "4a", 0, 0, 0], ["Cl", "4e", 0, 0.9067, 0.25], ["Cl", "8f", 0.1169, 0.1995, 0.1192], ["Cl", "8f", 0.1846, 0.4307, 0.4319]], "relaxed_in": "r²SCAN+U (U = 1 eV on Pu)", "starting_structure": "a calculated one from the Alexandria database"}, "values": {"mean_charges_e": {"Li": 0.91, "Tl": 0.8, "Pu": 2.08, "Cl": -0.76}, "mean_basin_volumes_Å3": {"Li": 3.8, "Tl": 34.8, "Pu": 20.5, "Cl": 36.2}}, "ground_state": {"method": "r²SCAN+U", "program": "our DFT code", "energy_above_hull_meV_per_atom": 47, "magnetic_order": "ferromagnetic", "kind_of_order_is_decided_in_this_method": false}, "notes_on_the_results": {"notes": ["The basins leave out 3% of the cell, where the density is under 0.001 electrons per bohr³.", "The remaining notes are on the crystal's structure and ground state.", "The ground state's moments on plutonium are the spins alone, without the orbital moments that spin–orbit coupling brings. The real moments on plutonium, and their order, may be quite different, or they may vanish.", "The magnetic order is undecided, since the lowest states are too close to rank with confidence."]}, "run_times": {"this_property": ["Our DFT code, r²SCAN+U single point with Bader charges (16 atoms, 96 k-points, spin-polarised): 63 s on 16 vCPUs (Intel Xeon)."]}}